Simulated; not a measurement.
{"formula": "Tm2O3", "space_group": "Ia-3", "property": "electronic permittivity and Born charges", "method": {"name": "HSE06 perturbation theory, with the ions held, on the structure from r²SCAN", "program": "our DFT code", "known_error": "In our tests of HSE06 on 19 crystals without moments, the electronic permittivity was typically 2% from the measured one, and at worst 35% too low, but no tested crystal had 4f in the core."}, "notes": ["The indices and the reflectance, at normal incidence, hold well below the gap and above the vibrations, and the polarisability is by Clausius and Mossotti's relation.", "Tensors have x along a and y in the plane of a and b, and a Born tensor is that of the atom at its site's listed position, with a row for each direction of the field. An element's sites are numbered in the structure's order.", "The structure's stability wasn't tested in HSE06.", "The remaining notes are on the crystal's structure and ground state.", "Tm is calculated as trivalent, with its 4f electrons held in the core, so their moment and levels are left out. Its PAW file is pslibrary's, regenerated with an added f projector that was set by agreement with VASP.", "Tm's empty 4f level may really lie below the conduction band, and narrow the gap.", "The gap in r²SCAN is usually too narrow, unless a real 4f level lies inside it."], "caution": "The crystal's structure or ground state is in some doubt; see the notes after the results.", "values": {"electronic_permittivity": 3.53, "refractive_index": 1.88, "principal_refractive_indices": [1.878, 1.878, 1.878], "birefringence": 0.0, "reflectance_below_the_gap": 0.093, "electronic_polarisability_Å3_per_formula_unit": 7.64, "electronic_permittivity_tensor": [[3.53, 0, 0], [0, 3.53, 0], [0, 0, 3.53]], "born_charges_e": [{"site": "Tm1", "mean": 3.71, "tensor": [[3.71, -0.46, -0.4], [-0.4, 3.71, -0.46], [-0.46, -0.4, 3.71]]}, {"site": "Tm2", "mean": 3.56, "tensor": [[3.42, 0, 0], [0, 3.47, 0.33], [0, 0.38, 3.81]]}, {"site": "O", "mean": -2.4, "tensor": [[-2.31, 0.03, 0.21], [0.06, -2.25, -0.26], [0.16, -0.16, -2.64]]}]}, "measured": ["Measured: refractive index 1.951 (C, at 589 nm)."], "structure": {"cell": {"a": 10.385}, "sites": [["Tm", "8a", 0, 0, 0], ["Tm", "24d", 0.2833, 0, 0.25], ["O", "48e", 0.0979, 0.1412, 0.6299]], "relaxed_in": "r²SCAN", "starting_structure": "a measured one from the Crystallography Open Database"}, "ground_state": {"method": "r²SCAN", "program": "our DFT code", "energy_above_hull_meV_per_atom": 0, "magnetic_order_without_4f_moments": "none"}, "notes_on_the_results": {"notes": ["The remaining notes are on the crystal's structure and ground state.", "Learned potentials relaxed some other structures of this formula and put them higher, and DFT didn't calculate them, so one may still be lower."]}, "run_times": {"this_property": ["Our DFT code, HSE06 single point (40 atoms, 2×2×2 k-mesh): 91 s on 16 vCPUs (AMD EPYC).", "Our DFT code, HSE06 DFPT permittivity and Born charges with their ground state (40 atoms, 2×2×2 k-mesh): 3.5 min on 32 vCPUs (AMD EPYC).", "Together these used 2.3 vCPU-hours."]}}